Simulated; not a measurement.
{"formula": "Ba2Bi3", "space_group": "Pnna", "property": "orbital make-up of the electronic states", "method": {"name": "r²SCAN+rVV10, with Löwdin's projections of the states", "program": "our DFT code", "known_error": "In our tests on 61 crystals, our DFT code and VASP agreed within 0.05 eV on a centre and 1 point on a share nine times in ten, but another choice of orbitals often changes a share by 10 to 60% of itself, and typically moves a centre by 0.1 eV, or by 0.3 for an early metal's d and 0.7 for a metal's p."}, "notes": ["Our DFT code projects the states on free atoms' orbitals, made orthogonal by Löwdin's method, and our own script averages over energy, so counts and shares are approximate.", "A shell's centre is the mean energy of the middle 80% of its filled states, over all its element's atoms, and its marks are the means around their 10% and 90% points. Its count includes its share of the bonds, so a formally empty shell has one too.", "Energies are from the Fermi level, and states are counted down to −17 eV. A shell may have gaps between its marks, so its centre is a mean and needn't be a level. Weight in a distant band can pull a mark far out, and the centre too.", "Densities of states are of both spins, and are converged to about 5%, except beside narrow peaks and in dips. Those at the Fermi level are averaged over about 0.1 eV, so beside a steep edge they take in its tail.", "The rest of the states lies in shells that aren't named, such as most elements' outer s, or in no orbital, as between the atoms. Most metals' empty p shells aren't projected on, so their neighbours' counts and shares take in part of that weight.", "The empty d shell of Ba is projected on for the shares, and not for the counts.", "The d shell of Ba is wide enough to take in part of the neighbours' states, so its weight at the Fermi level can be too high.", "These states are calculated without spin–orbit coupling, which would split Ba 5p and Bi 6p."], "structure": {"cell": {"a": 16.287, "b": 7.008, "c": 6.862}, "sites": [["Ba", "4c", 0.25, 0, 0.0483], ["Ba", "4d", 0.001, 0.25, 0.25], ["Bi", "4d", 0.4236, 0.25, 0.25], ["Bi", "8e", 0.1583, 0.05, 0.5659]], "relaxed_in": "r²SCAN+rVV10", "starting_structure": "a guess, made by putting other elements into another crystal's structure, and relaxing or resizing it with learned potentials"}, "values": {"filled_shells": {"Ba 5p": {"electrons_per_atom": 6.0, "centre_eV": -13.84, "lower_mark_eV": -14.1, "upper_mark_eV": -13.4}, "Bi 6s": {"electrons_per_atom": 1.9, "centre_eV": -10.47, "lower_mark_eV": -11.9, "upper_mark_eV": -8.4}, "Bi 6p": {"electrons_per_atom": 4.0, "centre_eV": -1.95, "lower_mark_eV": -4.4, "upper_mark_eV": -0.7}}, "states_at_the_fermi_level_per_eV_per_atom": 0.29, "mean_states_per_eV_per_atom_in_ranges_from_the_fermi_level": {"−1.5 to 0 eV": 0.7, "−0.3 to 0 eV": 0.33, "0 to 0.3 eV": 0.31, "0 to 1.5 eV": 0.42}, "shares_at_the_fermi_level_percent": {"Bi 6p": 68, "Ba 5d": 22, "Bi 6s": 5, "the rest": 5}, "states_at_the_fermi_level_per_eV_per_atom_of_its_element": {"Ba 5d": 0.16, "Bi 6s": 0.022, "Bi 6p": 0.33}}, "ground_state": {"method": "r²SCAN+rVV10", "program": "our DFT code", "energy_above_hull_meV_per_atom": 16, "magnetic_order": "none"}, "notes_on_the_results": {"notes": ["Within 1.5 eV of the Fermi level the density of states, per eV and atom and averaged over about 0.1 eV, is highest (1.27) at −0.95 eV. It stays above half of that from −2.38 to −0.73 eV, which reaches beyond those 1.5 eV. Within 1.5 eV of the Fermi level it is lowest (0.18) at −0.55 eV.", "The remaining notes are on the crystal's structure and ground state.", "The crystal lies 16 meV per atom above another structure of this formula, a measured one (COD 4311686) in space group Immm."]}, "run_times": {"this_property": ["Our DFT code, r²SCAN+rVV10 single point with density of states, 2 runs (20 atoms, 75 k-points, 400-point k-mesh for the density of states): 88 s to 2.4 min each on 16 vCPUs.", "Of these, the runs added for the analysis of the shells (methods run: r²SCAN+rVV10) used 23 vCPU-minutes.", "Of these, the runs added for the analysis of the Fermi level (methods run: r²SCAN+rVV10) used 38 vCPU-minutes.", "A calculation may also rest on runs that weren't added for it."]}}